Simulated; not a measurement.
{"formula": "KAg2SbS4", "space_group": "I-42m", "property": "a U for most anions' p and metals' d shells, and the gap", "method": {"name": "ACBN0, starting from the crystal as relaxed in r²SCAN+rVV10", "program": "Octopus 16.4; Quantum ESPRESSO 7.5", "run_in": "PBEsol+U by ACBN0", "as_run": ["Octopus calculated a U, less its J, for each shell below, from its own orbitals and occupations by ACBN0, self-consistently in PBEsol, without spin or spin–orbit coupling and with no atom moved."], "by_quantity": ["band gap: PBEsol with ACBN0's U's"], "in_general": "ACBN0 gives most anions' p shells and most metals' filled or filling d shells a U, from their Hartree–Fock energy, self-consistently in PBEsol without spin–orbit coupling. Its orbitals aren't orthogonalised, which can change gaps by 1 eV. A magnet starts from its ground state's order, and its orbitals' states aren't searched. On 67 crystals, four magnetic, our tests missed measured gaps by 0.5 eV on average, and by up to 2.4. Octopus calculates the U's and the bands, and Quantum ESPRESSO checks the gap with the same U's. Our own scripts read the gaps from them."}, "notes": ["Octopus calculated a U, less its J, for each shell below, from its own orbitals and occupations by ACBN0, self-consistently in PBEsol, without spin or spin–orbit coupling and with no atom moved.", "Hubbard U: Ag 4d 7.41, Sb 4d 18.27 and S 3p 2.62 eV. No other shell gets one. A state counts towards a U by its share on that shell, so the U is smaller, often by half, where the shell's band mixes with another.", "The band edges were sought on the k-mesh, and at the ground state's own edges and nearest valleys."], "values": {"band_gap_by_ACBN0_in_eV": 0.97, "mean_U_of_the_most_electronegative_anion's_p_shell_by_ACBN0_in_eV": 2.6}, "structure": {"cell": {"a": 6.865, "c": 8.349}, "sites": [["K", "2a", 0, 0, 0], ["Ag", "4d", 0, 0.5, 0.25], ["Sb", "2b", 0, 0, 0.5], ["S", "8i", 0.1996, 0.1996, 0.3409]], "relaxed_in": "r²SCAN+rVV10", "starting_structure": "a measured one from the Crystallography Open Database"}, "notes_on_the_results": {"notes": ["Band gap: those U's give 0.97 eV (Quantum ESPRESSO, which checks it, gives 0.99 eV). It is indirect, and the least direct one is 1.58 eV. In plain PBEsol, on the same structure, the gap is 0.15 eV."]}, "run_times": {"this_calculation": ["Octopus, PBEsol ACBN0 self-consistent DFT+U ground state with a second run without U (8 atoms, 4×4×4 k-mesh, 38×38×38 real-space grid): 25 min on 16 vCPUs (Intel Xeon)."]}}